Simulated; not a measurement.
{"formula": "VBr2·2H2O", "space_group": "C2/m", "property": "effective masses", "method": {"name": "r²SCAN+U+rVV10 without spin–orbit coupling or phonons, as the bare bands' conductivity masses, averaged over each edge's carriers at 300 K", "program": "The DFT code and BoltzTraP2 26.3.1"}, "notes": ["A carrier's mass is the harmonic mean over directions.", "The distance to the next band is the least at one k-point, among the states within 0.1 eV of the edge.", "The moments are held in their order, which a real crystal may have lost at 300 K. Another order, even of nearly the same energy, can halve or double a heavy mass.", "Values are capped at 50 mₑ. A heavier mass is only rough, and the interpolation's noise can make it far too light.", "These masses can depend strongly on the U, and with the same U two codes differed by a quarter in one of our tests. Real carriers in such a crystal may hop as small polarons, which are left out.", "The remaining notes are on the crystal's structure and ground state.", "In our tests on oxides, the gap in r²SCAN with a U missed measured ones by 0.5 eV on average, and was about as often too wide as too narrow.", "r²SCAN+U+rVV10 can choose the wrong magnetic order, or give one to a crystal that really has none."], "caution": "Some of these results are doubtful; see the notes after them.", "structure": {"cell": {"a": 7.553, "b": 8.934, "c": 3.749, "beta": 97.33}, "sites": [["V", "2a", 0, 0, 0], ["O", "4g", 0, 0.2363, 0], ["H", "8j", 0.0805, 0.3008, 0.1541], ["Br", "4i", 0.2497, 0, 0.5577]], "relaxed_in": "r²SCAN+U+rVV10 (U = 1 eV on V)", "starting_structure": "a calculated one from the Alexandria database"}, "values": {"electron_mass_mₑ": 1.7, "electron_masses_by_direction_mₑ": {"at 24° from the normal to the ab plane": 0.96, "along [10−1]": 1.4, "along b": 28}, "electron_density_of_states_mass_mₑ": 3.6, "effective_density_of_conduction_states_at_300_K_per_cm3": 1.7e+20, "distance_to_the_next_conduction_band_of_its_spin_eV": 0.61, "hole_mass_mₑ": 46, "hole_masses_by_direction_mₑ": {"along b": 26, "at 4° from a": 42, "at 4° from the normal to the ab plane": "over 50"}, "hole_density_of_states_mass_mₑ": 18, "effective_density_of_valence_states_at_300_K_per_cm3": 1.9e+21, "distance_to_the_next_valence_band_of_its_spin_eV": 0.19}, "ground_state": {"method": "r²SCAN+U+rVV10", "program": "dft", "energy_above_hull_meV_per_atom": 0, "magnetic_order": "antiferromagnetic"}, "notes_on_the_results": {"notes": ["Holes: 25.8 mₑ along b, 41.5 at 4° from a and 390 at 4° from the normal to the ab plane, with a harmonic mean of 45.9. Their density-of-states mass, with all bands and valleys, is 17.9 mₑ. At the edge's own wavevector, the next band of its spin lies 0.32 eV lower. Among the states within 0.1 eV of the edge, that vertical distance falls to about 0.19 eV.", "The magnetic cell is twice as large as the crystal's primitive cell. That folds the bands, so the next band can be the same one, brought from another wavevector."], "on_the_method": {"known_error": "We have no test on magnets or on bands as narrow as its holes', whose masses depend strongly on the functional and the U, and whose real carriers often hop as small polarons."}}, "run_times": {"this_property": ["r²SCAN+U+rVV10 single point with band energies, 5 runs (18 atoms, 180 k-points, spin-polarised): from 11 s (bands at 67 k-points) to 43 s (bands at 320 k-points) on 16 vCPUs, summing to 2.3 min.", "BoltzTraP2, band interpolation and Boltzmann transport (18 atoms, 10 bands, 594 irreducible k-points): 9 s on 4 vCPUs (AMD EPYC).", "Together these used 37 vCPU-minutes."]}}